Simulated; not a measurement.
{"material": "amorphous SiO₂/largely crystalline HfO₂ with an oxide layer of 75% Nb and 25% La", "family": "dipole layers between amorphous silica and largely crystalline hafnia", "design": {"dopant": "Nb", "codopant": "La", "share": 25}, "added_cations_1e14_per_cm2": {"La": 1.81, "Nb": 5.44}, "method": "Learned potentials made this structure. NEP89 quenched the two films, and PET-MAD relaxed them, and then, with every mass set to 25 u, melted the middle of the stack at 5000 K, held it at 3200 K for 4.5 ps, cooled it to 1400 K in 9 ps and then to 100 K, and relaxed it. r²SCAN at 500 eV (PAW, Γ point, dipole correction) then relaxed it for up to 12 steps, towards 0.12 eV/Å. Atoms tagged 0 stayed where the potentials put them, and those tagged 2 moved as one body. The undoped stacks' and crystalline oxides' values were calculated beforehand in the DFT code, with the same PAW files. A threshold shift is the vacuum step of a blank, which is the same stack with a layer of HfO₂, less this stack's.", "check_against_measurements": "This method missed its check: for six elements, differences between mean shifts were 0.32 V off, where 0.25 was allowed and predicting no change gives 0.44. That supports a large change's direction, and not its size. The other quantities are unchecked. No measured shift was compared for Nb.", "limits": "There is no silicon channel, gate metal or fixed charge, and the layer was put at the interface by hand. The potentials have no explicit long-range electrostatics. PET-MAD's energies favour large dipoles more than r²SCAN's do, so it probably exaggerates differences between layers. The slab's free faces can set its gap. The melt's height is fixed by an assumed volume for each oxide, which the added thickness mostly repeats.", "note": "This is one small glass. Its step scatters from glass to glass by 0.6 to 1.2 V, depending on the layer, so only the mean of many is a prediction. A state's shares are as the DFT code divides it among the atoms, and another division would give other shares.", "zero_of_the_shifts": "The blank only adds HfO₂ to HfO₂, which should shift nothing, yet its vacuum step lies 0.26 ± 0.05 V from that of the stack with no layer, for an unknown cause. So the zero of these shifts is unsure by about that much, and those from the blank were mostly more negative than the measured ones. This layer's mean shift is negative from the blank and positive from the stack with no layer, so the calculation doesn't show which way it moves a threshold.", "threshold_shift_of_all_cells_V": {"mean": -0.256, "standard_error": 0.071, "cells": 127, "mean_from_the_stack_with_no_layer": 0.009}, "r2SCAN": {"vacuum_step_hafnia_less_silica_eV": -2.165, "slab_gap_eV": 2.909, "highest_filled_state_shares": {"Si": 0.03, "O": 0.93, "Hf": 0.0, "La": 0.04, "Nb": 0.0}, "lowest_empty_state_shares": {"Si": 0.0, "O": 0.32, "Hf": 0.04, "La": 0.0, "Nb": 0.63}, "threshold_shift_V": 0.386, "largest_force_left_eV_per_angstrom": 0.115, "dopants": {"La": {"effective_coordination_number": 4.51, "oxygen_bond_angstrom": 2.351, "share_of_its_oxygens_on_Si": 0.6, "share_of_its_oxygens_on_Hf": 0.0}, "Nb": {"effective_coordination_number": 4.23, "oxygen_bond_angstrom": 1.897, "share_of_its_oxygens_on_Si": 0.08, "share_of_its_oxygens_on_Hf": 0.58}}, "Si_O_Si_bridges": 45, "oxygens_on_one_Si": 6, "O_O_bonds": 0}, "structure_from_the_learned_potentials": {"cell_angstrom": [10.5, 10.5, 30.0], "elements": "Si O O Si O O O O O O O O O O Si O O O O Si O Si O Si O O O Si O O Si O Si Si O O O O O Si O O Si Si Si Si Si O O O O O O Si Si O O O Si Si Si Si O O O O O O Si Si O O O O O Hf O O Hf Hf O O O Hf Hf O Hf O Hf O O Hf O O O O O O O O O O Hf Hf O Hf O Hf Hf Hf O O Hf O O O O O O O O Hf O O O O O O Hf O O Hf O Hf Hf O Hf O Hf Hf Hf O O O O La O Nb O O O Nb O La O O O Nb O O O O Nb O O O Nb O O Nb", "tags": "01100000110010110111111101010010011001101110101111100110110000110000011012222112121222122211122222122121112111112111221112112121122211112221212211111111111111111111111111", "positions_angstrom": [[5.218, 5.362, 8.135], [2.337, 5.964, 10.981], [8.055, 5.036, 9.908], [4.324, 3.213, 6.246], [1.137, 1.319, 6.062], [6.629, 0.207, 6.264], [0.399, 10.289, 8.216], [4.559, 6.758, 7.576], [2.24, 3.465, 10.377], [0.299, 10.007, 12.114], [2.836, 3.386, 5.604], [2.194, 7.564, 6.792], [1.293, 8.326, 10.033], [7.838, 1.337, 8.382], [1.101, 2.781, 9.478], [10.403, 6.146, 9.983], [4.456, 1.588, 6.375], [7.201, 7.571, 10.162], [4.681, 7.538, 13.82], [10.138, 8.715, 12.789], [5.546, 5.576, 9.688], [2.903, 9.009, 10.264], [2.912, 0.028, 10.739], [5.367, 2.798, 11.477], [0.028, 6.51, 5.644], [8.544, 8.635, 12.429], [10.154, 7.907, 7.797], [0.997, 6.834, 10.893], [5.563, 3.87, 5.37], [4.366, 4.037, 7.669], [0.41, 1.146, 11.991], [4.326, 9.26, 6.424], [7.028, 4.199, 6.072], [9.501, 5.002, 9.264], [0.113, 4.682, 16.968], [3.38, 8.829, 8.788], [7.637, 2.713, 6.28], [6.167, 8.812, 12.163], [4.449, 1.666, 12.166], [1.472, 2.885, 6.341], [2.094, 4.34, 12.935], [6.872, 5.821, 12.103], [4.613, 8.594, 12.642], [0.607, 7.782, 6.474], [2.823, 4.469, 11.481], [0.201, 0.11, 6.595], [7.579, 8.913, 11.019], [4.396, 4.132, 11.528], [9.194, 9.082, 10.045], [6.646, 1.033, 15.943], [3.698, 8.13, 11.329], [1.792, 2.91, 7.932], [9.182, 0.542, 6.283], [6.899, 6.012, 10.53], [6.474, 0.887, 9.31], [9.522, 5.233, 7.693], [5.82, 2.218, 10.0], [0.644, 1.482, 10.375], [10.381, 8.952, 9.029], [7.81, 1.194, 6.78], [5.103, 0.162, 6.816], [3.623, 8.076, 7.363], [10.214, 3.59, 9.479], [6.678, 2.973, 12.359], [5.194, 0.178, 8.424], [0.514, 9.245, 5.76], [6.644, 5.122, 7.367], [0.252, 3.848, 5.868], [9.777, 5.136, 6.106], [3.242, 0.646, 12.237], [9.717, 1.869, 12.76], [8.309, 4.967, 5.384], [1.511, 1.954, 18.153], [5.434, 8.548, 22.805], [5.436, 5.829, 22.621], [1.938, 7.084, 24.202], [1.937, 5.83, 22.621], [7.17, 1.986, 20.688], [8.957, 6.155, 20.589], [5.432, 1.828, 24.194], [2.626, 8.151, 16.828], [3.683, 0.535, 24.559], [3.755, 9.805, 20.778], [7.184, 9.666, 23.091], [0.185, 4.421, 23.108], [1.932, 3.303, 22.812], [3.619, 8.905, 18.682], [7.181, 2.976, 24.628], [8.931, 1.828, 24.197], [8.934, 3.307, 22.816], [0.418, 7.356, 12.286], [0.22, 3.399, 19.132], [1.522, 2.851, 15.446], [7.183, 8.23, 24.624], [1.928, 0.58, 22.607], [8.938, 5.834, 22.627], [8.931, 0.581, 22.608], [1.936, 8.55, 22.804], [8.581, 7.316, 18.709], [0.182, 2.975, 24.63], [5.433, 0.577, 22.607], [5.84, 2.218, 18.589], [3.684, 4.418, 23.101], [2.003, 0.71, 20.484], [0.237, 4.637, 20.99], [5.502, 5.975, 20.474], [3.686, 8.232, 24.623], [1.884, 5.899, 20.528], [7.346, 3.53, 19.202], [2.069, 6.074, 17.297], [8.975, 2.271, 18.879], [3.721, 5.121, 20.98], [5.435, 7.082, 24.203], [7.222, 7.23, 20.85], [1.783, 9.737, 19.078], [3.639, 1.833, 20.42], [7.181, 0.534, 24.564], [3.688, 5.787, 24.576], [0.176, 7.218, 20.423], [7.057, 9.924, 20.976], [1.562, 6.089, 15.266], [3.685, 9.667, 23.087], [7.205, 4.684, 20.943], [2.636, 7.138, 19.136], [7.185, 5.787, 24.581], [3.845, 5.337, 16.836], [8.935, 8.553, 22.813], [8.73, 9.895, 19.098], [8.954, 0.88, 20.474], [5.435, 3.302, 22.809], [0.192, 5.788, 24.584], [1.931, 1.828, 24.195], [6.24, 4.798, 15.027], [5.403, 0.901, 20.476], [7.05, 8.646, 19.405], [10.419, 8.672, 14.399], [0.186, 9.668, 23.089], [0.18, 0.534, 24.564], [8.937, 7.085, 24.209], [10.432, 8.776, 19.045], [7.184, 4.421, 23.106], [5.643, 10.131, 18.73], [3.682, 2.976, 24.624], [0.189, 8.231, 24.623], [7.664, 4.522, 17.215], [6.88, 7.008, 13.986], [6.204, 7.074, 16.641], [0.98, 8.852, 15.988], [0.31, 7.283, 17.479], [9.827, 4.469, 14.063], [4.075, 2.286, 16.321], [1.055, 4.47, 14.519], [0.067, 9.931, 20.928], [8.014, 2.938, 13.979], [10.42, 9.716, 17.14], [5.196, 7.674, 19.368], [1.889, 1.388, 12.707], [5.367, 1.108, 17.155], [0.344, 1.95, 20.561], [3.788, 9.931, 13.156], [7.018, 10.334, 10.397], [1.794, 0.008, 15.51], [9.136, 5.876, 17.183], [1.766, 4.739, 18.895], [9.12, 4.782, 19.16], [5.805, 4.93, 18.815], [5.744, 5.357, 16.716], [3.649, 0.069, 17.348], [8.777, 6.579, 15.615], [2.339, 1.524, 16.535]]}, "structure_after_r2SCAN": {"cell_angstrom": [10.5, 10.5, 30.0], "elements": "Si O O Si O O O O O O O O O O Si O O O O Si O Si O Si O O O Si O O Si O Si Si O O O O O Si O O Si Si Si Si Si O O O O O O Si Si O O O Si Si Si Si O O O O O O Si Si O O O O O Hf O O Hf Hf O O O Hf Hf O Hf O Hf O O Hf O O O O O O O O O O Hf Hf O Hf O Hf Hf Hf O O Hf O O O O O O O O Hf O O O O O O Hf O O Hf O Hf Hf O Hf O Hf Hf Hf O O O O La O Nb O O O Nb O La O O O Nb O O O O Nb O O O Nb O O Nb", "tags": "01100000110010110111111101010010011001101110101111100110110000110000011012222112121222122211122222122121112111112111221112112121122211112221212211111111111111111111111111", "positions_angstrom": [[5.218, 5.362, 8.135], [2.34, 5.952, 10.868], [8.044, 5.023, 9.867], [4.324, 3.213, 6.246], [1.137, 1.319, 6.062], [6.629, 0.207, 6.264], [0.399, 10.289, 8.216], [4.559, 6.758, 7.576], [2.313, 3.434, 10.366], [0.362, 10.003, 11.974], [2.836, 3.386, 5.604], [2.194, 7.564, 6.792], [1.29, 8.332, 10.009], [7.838, 1.337, 8.382], [1.142, 2.805, 9.468], [10.352, 6.204, 9.977], [4.456, 1.588, 6.375], [7.222, 7.577, 10.12], [4.743, 7.554, 13.784], [10.196, 8.749, 12.701], [5.541, 5.593, 9.683], [2.904, 9.015, 10.254], [2.948, 0.039, 10.699], [5.391, 2.815, 11.432], [0.028, 6.51, 5.644], [8.589, 8.675, 12.388], [10.154, 7.907, 7.797], [1.006, 6.833, 10.844], [5.563, 3.87, 5.37], [4.366, 4.037, 7.669], [0.472, 1.142, 11.915], [4.326, 9.26, 6.424], [7.028, 4.199, 6.072], [9.505, 5.014, 9.262], [0.392, 4.783, 16.71], [3.38, 8.829, 8.788], [7.637, 2.713, 6.28], [6.194, 8.818, 12.111], [4.473, 1.697, 12.141], [1.472, 2.885, 6.341], [2.147, 4.405, 12.883], [6.913, 5.827, 12.057], [4.642, 8.596, 12.601], [0.607, 7.782, 6.474], [2.872, 4.489, 11.426], [0.201, 0.11, 6.595], [7.609, 8.93, 10.957], [4.442, 4.162, 11.508], [9.178, 9.098, 10.016], [6.924, 1.144, 15.641], [3.684, 8.125, 11.324], [1.792, 2.91, 7.932], [9.182, 0.542, 6.283], [6.912, 6.02, 10.488], [6.473, 0.9, 9.293], [9.522, 5.233, 7.693], [5.805, 2.237, 9.95], [0.683, 1.487, 10.318], [10.381, 8.952, 9.029], [7.81, 1.194, 6.78], [5.103, 0.162, 6.816], [3.623, 8.076, 7.363], [10.276, 3.647, 9.538], [6.723, 2.963, 12.278], [5.194, 0.178, 8.424], [0.514, 9.245, 5.76], [6.644, 5.122, 7.367], [0.252, 3.848, 5.868], [9.777, 5.136, 6.106], [3.283, 0.661, 12.187], [9.779, 1.838, 12.698], [8.309, 4.967, 5.384], [1.864, 2.009, 18.041], [5.743, 8.723, 22.546], [5.744, 6.004, 22.361], [2.246, 7.259, 23.943], [2.245, 6.005, 22.361], [7.474, 2.124, 20.414], [9.255, 6.283, 20.328], [5.741, 2.003, 23.935], [2.929, 8.263, 16.62], [3.991, 0.71, 24.299], [4.079, 9.976, 20.521], [7.492, 9.841, 22.832], [0.493, 4.596, 22.849], [2.24, 3.478, 22.553], [3.925, 9.02, 18.436], [7.49, 3.15, 24.369], [9.24, 2.003, 23.937], [9.243, 3.482, 22.556], [0.453, 7.361, 12.251], [0.53, 3.516, 18.892], [1.757, 2.951, 15.36], [7.492, 8.405, 24.365], [2.236, 0.755, 22.348], [9.247, 6.009, 22.368], [9.24, 0.756, 22.348], [2.245, 8.725, 22.545], [8.839, 7.412, 18.462], [0.49, 3.15, 24.37], [5.741, 0.752, 22.347], [6.162, 2.343, 18.281], [3.993, 4.593, 22.842], [2.315, 0.887, 20.187], [0.532, 4.774, 20.742], [5.807, 6.106, 20.231], [3.994, 8.407, 24.364], [2.184, 6.021, 20.269], [7.658, 3.653, 18.948], [2.387, 6.217, 17.06], [9.294, 2.388, 18.618], [4.027, 5.253, 20.736], [5.744, 7.257, 23.944], [7.531, 7.372, 20.627], [2.1, 9.825, 18.88], [3.967, 1.989, 20.165], [7.49, 0.709, 24.304], [3.996, 5.962, 24.316], [0.473, 7.34, 20.181], [7.347, 10.072, 20.73], [1.726, 6.288, 15.085], [3.994, 9.842, 22.828], [7.52, 4.826, 20.692], [2.959, 7.255, 18.916], [7.494, 5.962, 24.322], [4.078, 5.334, 16.611], [9.244, 8.728, 22.554], [9.037, 10.006, 18.882], [9.263, 1.019, 20.219], [5.743, 3.477, 22.55], [0.501, 5.962, 24.325], [2.24, 2.003, 23.936], [6.469, 4.831, 14.867], [5.706, 1.03, 20.209], [7.353, 8.769, 19.178], [10.547, 8.817, 14.29], [0.495, 9.843, 22.83], [0.488, 0.708, 24.305], [9.246, 7.26, 23.95], [10.754, 8.91, 18.825], [7.492, 4.596, 22.847], [5.978, 10.25, 18.458], [3.991, 3.151, 24.365], [0.498, 8.406, 24.364], [7.947, 4.617, 16.983], [6.982, 7.105, 13.853], [6.394, 7.137, 16.42], [1.241, 8.912, 15.778], [0.591, 7.383, 17.298], [9.958, 4.498, 14.021], [4.35, 2.347, 16.051], [1.165, 4.588, 14.486], [0.375, 10.092, 20.68], [8.103, 2.909, 13.873], [10.736, 9.827, 16.949], [5.502, 7.798, 19.148], [1.925, 1.386, 12.665], [5.662, 1.211, 16.885], [0.634, 2.102, 20.349], [3.836, 9.944, 13.102], [7.024, 10.361, 10.391], [2.06, 0.09, 15.337], [9.403, 5.993, 16.952], [2.044, 4.869, 18.644], [9.428, 4.899, 18.907], [6.088, 5.021, 18.6], [5.977, 5.408, 16.527], [3.951, 0.187, 17.155], [9.004, 6.758, 15.438], [2.608, 1.604, 16.341]]}, "run_times": ["melt and quench of 2 cells with the learned potential PET-MAD, 64 runs (170 atoms): 2,543 to 5,488 s each on 4 vCPUs (AMD EPYC, Intel Xeon).", "r²SCAN relaxation, 128 runs (170 atoms): 110 to 845 s each on 16 vCPUs (AMD EPYC, Intel Xeon).", "HSE06 single point, 4 runs (170 atoms): 463 to 545 s each on 16 vCPUs (AMD EPYC)."]}